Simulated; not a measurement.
{"formula": "RbTlMnSe2", "space_group": "C2/m", "property": "magnetic ground state among collinear orders", "method": {"name": "r²SCAN+rVV10", "program": "dft", "known_error": "On insulators without a U in our tests, it told rightly whether a magnet has a net moment or is an antiferromagnet in 124 of 135, missed measured ordered moments by 0.4 μB on average, and gave an order to 9 of 22 that really have none. Its competing phases and elements may have used any of our builds. Put on one zero, their energies agreed within 0.13 meV per atom in nine of ten, but about one magnetic run in fifty ended in another state."}, "notes": ["The moments are spins alone, and a site's is that within a sphere whose radius is about 0.4 of its atom's shortest bond.", "The values with spin–orbit coupling rest on a further run, with no atom moved and the spins started along c. All the others leave it out.", "Without a U, the gap in r²SCAN+rVV10 of a compound with moments on an open d shell can be several times too narrow."], "caution": "Some of these results are doubtful; see the notes after them.", "values": {"magnetic_order": "antiferromagnetic", "kind_of_order_is_decided_in_this_method": true, "net_moment_μB_per_formula_unit": 0.0, "site_moments_μB": {"Mn": [4.17, -4.17]}, "with_spin_orbit": {"sizes_of_spin_moments_μB": {"Mn": 4.17}}, "without_it_on_the_same_k_points": {"sizes_of_spin_moments_μB": {"Mn": 4.17}}, "list_of_orders": [{"order": "the ground state's order (spins opposed in all of the Mn–Mn pairs at 3.11 Å, all at 4.29 Å, half at 6.24 Å and none at 7.64 Å)", "energy_meV_per_magnetic_atom": -141}, {"order": "spins opposed in all of the Mn–Mn pairs at 3.11 Å, all at 4.29 Å, half at 6.24 Å and all at 7.64 Å", "energy_meV_per_magnetic_atom": -140}, {"order": "spins opposed in all of the Mn–Mn pairs at 3.11 Å, none at 4.29 Å, all at 6.24 Å and none at 7.64 Å", "energy_meV_per_magnetic_atom": -92}, {"order": "spins opposed in all of the Mn–Mn pairs at 3.11 Å, none at 4.29 Å, all at 6.24 Å and all at 7.64 Å", "energy_meV_per_magnetic_atom": -91}, {"order": "parallel spins", "energy_meV_per_magnetic_atom": 0}]}, "structure": {"cell": {"a": 17.294, "b": 4.238, "c": 9.811, "beta": 119.67}, "sites": [["Rb", "4i", 0.2277, 0, 0.2468], ["Tl", "4i", 0.4323, 0, 0.1069], ["Mn", "4i", 0.0621, 0, 0.4339], ["Se", "4i", 0.1076, 0, 0.7214], ["Se", "4i", 0.3845, 0, 0.6363]], "relaxed_in": "r²SCAN+rVV10", "starting_structure": "a calculated one from the Alexandria database"}, "ground_state": {"method": "r²SCAN+rVV10", "program": "dft", "energy_above_hull_meV_per_atom": 40}, "notes_on_the_results": {"notes": ["By their coarse meshes of k-points, the list's energies can be several meV off.", "Spins are opposed in all of the Mn–Mn pairs at 3.01 Å and in all at 4.24 Å. The spins form (1 1 −1) layers 1.0 to 2.9 Å apart, two up and two down.", "This is the lowest state found from 12 collinear starts. The list's distances and energies, per Mn, are from rougher runs with fewer k-points, on the structure relaxed from parallel spins. With the two compared states relaxed and with the full k-points, this state lies 154 meV per Mn below parallel spins. The list leaves out further states, from −91 up."]}}